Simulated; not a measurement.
{"formula": "CuS2Cl", "space_group": "P2_1/c", "property": "relaxed structure and formation energy", "method": {"name": "r²SCAN+rVV10", "program": "dft", "known_error": "On layered crystals in our tests, it missed measured formation enthalpies by 0.08 eV per atom and volumes by 1.9% on average. Its competing phases and elements may have used any of our builds. Put on one zero, their energies agreed within 0.13 meV per atom in nine of ten, but about one magnetic run in fifty ended in another state."}, "notes": ["The hull is built from a list of measured and predicted phases of these elements, in the same method. Most of those were relaxed by a learned potential and then loosely by DFT, which in a few left the potential's cell as it was.", "In our tests the cohesive energies of 22 transition metals missed by 0.4 eV per atom on average, and a compound carries its elements' errors in proportion.", "A label such as S1 counts that element's sites, in the structure's order.", "The formation energy is relative to fcc Cu, orthorhombic S₈ and Cl₂ molecules.", "Our list of phases has no other structure of this formula, so none was compared.", "r²SCAN binds monovalent Cu in halides too weakly against divalent Cu and the metal, by 0.3 to 0.5 eV for each Cu atom in our tests against measurement. So it makes the real CuCl, CuBr and CuI unstable, and halides with less Cu too stable.", "r²SCAN+rVV10 puts Cu's and Ag's filled d levels too high, so such a compound's gap is typically 0.6 to 1.1 eV too narrow, and can close."], "values": {"formation_energy_eV_per_atom": -0.391, "energy_above_hull_meV_per_atom": 0, "cohesive_energy_eV_per_atom": 3.29, "band_gap_eV": 1.1, "gap_is_direct": false, "least_direct_gap_eV": 1.15, "density_g_per_cm3": 3.17, "volume_Å3_per_atom": 21.38, "magnetic_order": "none", "dimensions_of_bonding": 2, "is_polar": false, "nearest_neighbours_Å": {"S–S": 1.95, "Cu–S": 2.22, "Cu–Cl": 2.27}, "neighbours": {"Cu": "2 S at 2.22 Å and 2 Cl at 2.27 and 2.28 Å [CuS₂Cl₂ tetrahedron, angles 102 to 120°]", "S1": "2 S at 1.95 and 2.45 Å and 1 Cu at 2.22 Å", "S2": "2 S at 1.95 and 2.45 Å and 1 Cu at 2.22 Å", "Cl": "2 Cu at 2.27 and 2.28 Å (105° apart)"}, "shortest_distances_of_other_pairs_Å": {"Cu–Cu": 3.62}, "lowest_mixture_of_other_formulas": [{"formula": "CuCl2", "space_group": "C2/m", "share_of_atoms": 0.375, "formation_energy_eV_per_atom": -0.804, "structure_is_from": "the Materials Project"}, {"formula": "CuS2", "space_group": "Pnnm", "share_of_atoms": 0.375, "formation_energy_eV_per_atom": -0.214, "structure_is_from": "the Materials Project"}, {"formula": "S", "share_of_atoms": 0.25}], "energy_above_that_mixture_meV_per_atom": -9}, "structure": {"cell": {"a": 7.382, "b": 4.701, "c": 11.315, "beta": 119.38}, "sites": [["Cu", "4e", 0.1837, 0.2062, 0.2468], ["S", "4e", 0.309, -0.0208, 0.6594], ["S", "4e", 0.4374, 0.6125, 0.8356], ["Cl", "4e", 0.1091, 0.0435, 0.89]], "relaxed_in": "r²SCAN+rVV10", "before_relaxation": {"source": "a calculated one from the Open Quantum Materials Database", "space_group": "P2_1/c", "cell": {"a": 7.438, "b": 4.749, "c": 11.793, "beta": 114.9}, "sites": [["Cu", "4e", 0.1839, 0.1444, 0.2487], ["S", "4e", 0.3218, 0.0389, 0.6672], ["S", "4e", 0.4289, 0.6739, 0.8306], ["Cl", "4e", 0.0901, 0.1031, 0.8804]]}}, "notes_on_the_results": {"notes": ["DFT reaches this structure both by itself and after a learned potential has taken the relaxation's first steps. No distortion of lower symmetry was looked for, except any that an order of spins or orbitals brings, so the crystal may be unstable against one.", "Through its 2 S and 2 Cl, Cu shares corners with 2 Cu (Cu–Cl–Cu 105°).", "The strongest bonds, judged by their lengths, form layers, and the shortest contact between those is S–Cl at 3.48 Å.", "No moments survive from a start with parallel spins.", "The band gap is indirect, from a point near k = (0.43, 0, −0.55) to Γ. The least direct gap lies at a point near k = (0.42, 0, −0.49). Here k is in the reciprocal axes of the conventional cell."]}, "run_times": {"relaxation_and_ground_state": ["The learned potential PET-MAD, first guess at the structure, which DFT may not use (16 atoms): 14 s on 4 vCPUs (AMD EPYC).", "r²SCAN+rVV10 single point, 2 runs (16 atoms, 24 k-points, spin-polarised): 24 to 26 s each on 4 vCPUs (Intel Xeon).", "r²SCAN+rVV10 relaxation, 5 runs (16 atoms): from 7 s (18 k-points, 2 steps) to 15 s (24 k-points, 10 steps) on 16 vCPUs (Intel Xeon), summing to 54 s.", "r²SCAN+rVV10 single point with band energies, 3 runs (16 atoms, 30 k-points): from 5 s (bands at 70 k-points) to 18 s (bands at 40 k-points) on 16 vCPUs, summing to 32 s.", "r²SCAN+rVV10 single point with band energies (16 atoms, 30 k-points, bands at 10 k-points): 17 s on 4 vCPUs (Intel Xeon).", "Together these used 28 vCPU-minutes."]}}